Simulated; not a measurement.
{"formula": "Y2CoCuGe4", "space_group": "Amm2", "property": "relaxed structure and formation energy", "method": {"name": "r²SCAN", "program": "dft", "known_error": "On alloys and other crystals with few anions or none in our tests, it missed measured formation enthalpies by 0.05 eV per atom and volumes by 1.5% on average. Its competing phases and elements may have used any of our builds. Put on one zero, their energies agreed within 0.13 meV per atom in nine of ten, but about one magnetic run in fifty ended in another state."}, "notes": ["A learned potential took the relaxation's first steps, and DFT finished it. No distortion of lower symmetry was looked for, except any that an order of spins or orbitals brings, so the crystal may be unstable against one.", "The hull is built from a list of measured and predicted phases of these elements, in the same method. Most of those were relaxed by a learned potential and then loosely by DFT, which in a few left the potential's cell as it was.", "In our tests the cohesive energies of 22 transition metals missed by 0.4 eV per atom on average, and a compound carries its elements' errors in proportion.", "The states at the Fermi level are averaged over about 0.1 eV.", "A label such as Y1 counts that element's sites, in the structure's order.", "The formation energy is relative to hcp Y (ferromagnetic in r²SCAN, unlike the real metal; the moments lower that metal by about 40 meV per Y atom), ferromagnetic fcc Co (lower in r²SCAN than its usual form), fcc Cu and diamond Ge.", "Our list of phases has no other structure of this formula, so none was compared.", "r²SCAN puts the magnetic metals Cr, Fe and Co too low in energy beside many of their compounds, so one that has been made can seem unstable, most of all where that element is among its competing phases. In our tests, the formation energies of CoSb, Co₂P, Zr₂Co, HfCo₂, FeGe, FeSi and Cr₃Si lay about 0.1 to 0.2 eV per atom above measured ones, but those of Pt's alloys with Cr or Fe (CrPt₃, FePt, FePt₃ and Fe₃Pt) lay about as far below."], "structure": {"cell": {"a": 4.151, "b": 4.116, "c": 16.775}, "sites": [["Y", "2a", 0, 0, 0], ["Y", "2b", 0.5, 0, 0.2176], ["Co", "2a", 0, 0, 0.7944], ["Cu", "2b", 0.5, 0, 0.44], ["Ge", "2a", 0, 0, 0.3597], ["Ge", "2a", 0, 0, 0.6595], ["Ge", "2b", 0.5, 0, 0.5768], ["Ge", "2b", 0.5, 0, 0.8581]], "relaxed_in": "r²SCAN", "before_relaxation": {"source": "a calculated one from the Open Quantum Materials Database", "space_group": "Amm2", "cell": {"a": 4.216, "b": 4.113, "c": 16.77}, "sites": [["Y", "2a", 0, 0, 0], ["Y", "2b", 0.5, 0, 0.2157], ["Co", "2a", 0, 0, 0.7924], ["Cu", "2b", 0.5, 0, 0.4385], ["Ge", "2a", 0, 0, 0.3576], ["Ge", "2a", 0, 0, 0.6574], ["Ge", "2b", 0.5, 0, 0.5765], ["Ge", "2b", 0.5, 0, 0.8545]]}}, "values": {"formation_energy_eV_per_atom": -0.597, "energy_above_hull_meV_per_atom": 22, "cohesive_energy_eV_per_atom": 4.64, "band_gap_eV": 0.0, "states_at_fermi_level_per_eV_per_atom": 0.35, "unenhanced_sommerfeld_coefficient_mJ_per_K2_per_mol_of_atoms": 0.84, "density_g_per_cm3": 6.85, "volume_Å3_per_atom": 17.92, "magnetic_order": "none", "dimensions_of_bonding": 3, "is_polar": true, "nearest_neighbours_Å": {"Co–Ge": 2.26, "Cu–Ge": 2.29, "Y–Ge": 3.08, "Y–Cu": 3.09}, "neighbours": {"Y1": "4 Cu at 3.09 Å and 10 Ge at 3.13 to 3.38 Å", "Y2": "10 Ge (4 at 3.08, 4 at 3.13 and 2 at 3.16 Å) and 4 Co at 3.19 Å", "Co": "5 Ge (1 at 2.26, 2 at 2.33 and 2 at 2.34 Å) and 4 Y at 3.19 Å", "Cu": "5 Ge (1 at 2.29 and 4 at 2.47 Å) and 4 Y at 3.09 Å", "Ge1 and Ge4": "2 Co at 2.33 to 2.34 Å, 2 Cu at 2.47 Å, 4 Ge at 2.92 Å and 4 Y at 3.13 to 3.16 Å", "Ge2": "1 Co at 2.26 Å, 2 Ge at 2.50 Å and 6 Y (4 at 3.08 and 2 at 3.38 Å)", "Ge3": "1 Cu at 2.29 Å, 2 Ge at 2.50 Å and 6 Y (2 at 3.13 and 4 at 3.19 Å)"}, "shortest_distances_of_other_pairs_Å": {"Co–Cu": 3.81}, "lowest_mixture_of_other_formulas": [{"formula": "Y3CoGe6", "space_group": "Cmcm", "share_of_atoms": 0.5, "formation_energy_eV_per_atom": -0.683, "structure_is_from": "our own calculations"}, {"formula": "YCu2Ge2", "space_group": "I4/mmm", "share_of_atoms": 0.312, "formation_energy_eV_per_atom": -0.552, "structure_is_from": "the Materials Project"}, {"formula": "YCo2Ge2", "space_group": "I4/mmm", "share_of_atoms": 0.188, "formation_energy_eV_per_atom": -0.557, "structure_is_from": "the Materials Project"}], "energy_above_that_mixture_meV_per_atom": 22}, "notes_on_the_results": {"notes": ["No lower state came from starting with parallel or opposed spins."]}, "run_times": {"relaxation_and_ground_state": ["The learned potential PET-OMat, first guess at the structure, which DFT may not use (8 atoms): 8 s on 4 vCPUs (AMD EPYC).", "r²SCAN single point, 7 runs (8 atoms): from 18 s (280 k-points, light settings) to 42 s (576 k-points) on 4 vCPUs (AMD EPYC), summing to 3.2 min.", "r²SCAN single point, 4 runs (16 atoms, spin-polarised, light settings): from 19 s (140 k-points) to 34 s (144 k-points) on 16 vCPUs (AMD EPYC), summing to 1.7 min.", "r²SCAN relaxation (8 atoms, 270 k-points, 6 steps): 15 s on 16 vCPUs (AMD EPYC).", "r²SCAN single point with band energies (8 atoms, 320 k-points, bands at 281 k-points): 17 s on 16 vCPUs (AMD EPYC).", "Together these used 49 vCPU-minutes."]}}